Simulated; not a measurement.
{"formula": "CaSn2Se3", "space_group": "Immm", "property": "Seebeck coefficient against doping and temperature", "of": {"carriers": "holes"}, "method": {"name": "Boltzmann equation at a constant relaxation time, on r²SCAN's bands with spin–orbit coupling and without rVV10", "program": "The DFT code and BoltzTraP2 26.3.1", "known_error": "In our tests on 18 doped crystals with gaps under 1 eV in r²SCAN, it missed 76 measured coefficients by 24 μV/K in the median, and nine in ten by under 100."}, "notes": ["BoltzTraP2 interpolated the bands from 646 k-points that symmetry leaves distinct, and misses further points near the edges by about 1 meV.", "The undoped values hang on the gap, and the coefficient above all on the assumption that electrons and holes have the same relaxation time. At 300 and 600 K they hold only for a perfect crystal, since a real one's defects can outnumber so few carriers. At 300 K the coefficient can be tens of μV/K off, since the sums count no state over 18 kT from the Fermi level.", "Each mass is that of one parabolic band with as many holes and the same conductivity or Seebeck coefficient. Those are of the holes alone, and count the undoped crystal's own among them.", "The values without an axis are for grains of all orientations side by side.", "While one sign of carrier conducts, the coefficient depends on how the relaxation time changes with energy, and not on its length. The second set of values has scattering in proportion to the density of states, which in doped crystals missed measurements by more, nearly always falling short, and sometimes had the wrong sign.", "Doping only moves the Fermi level in the static crystal's bands, which is crude at 10²¹ per cm³. Phonon drag and polarons are left out, and whether the crystal can be so doped or so heated isn't calculated."], "caution": "Some of these results are doubtful; see the notes after them.", "structure": {"cell": {"a": 4.226, "b": 5.968, "c": 12.741}, "sites": [["Ca", "2a", 0, 0, 0], ["Sn", "4i", 0, 0, 0.3342], ["Se", "2d", 0.5, 0, 0.5], ["Se", "4j", 0.5, 0, 0.1629]], "relaxed_in": "r²SCAN+rVV10", "starting_structure": "a calculated one from the Alexandria database"}, "values": {"net_doping_per_cm3": [1e+18, 1e+19, 1e+20, 1e+21], "seebeck_coefficient_microvolt_per_K": {"300 K": [327, 150, 52, 50], "600 K": [425, 246, 116, 78], "900 K": [167, 317, 183, 100]}, "seebeck_coefficient_with_scattering_by_density_of_states_microvolt_per_K": {"300 K": [265, 96, 9, 12], "600 K": [355, 170, 29, 5], "900 K": [273, 222, 64, 9]}, "seebeck_coefficient_by_axis_microvolt_per_K": {"a": {"300 K": [328, 151, 55, 36], "600 K": [430, 249, 122, 61], "900 K": [200, 322, 184, 85]}, "b": {"300 K": [327, 150, 52, 58], "600 K": [424, 246, 116, 86], "900 K": [149, 318, 186, 108]}, "c": {"300 K": [325, 147, 49, 28], "600 K": [422, 241, 109, 55], "900 K": [212, 308, 166, 77]}}, "conductivity_over_relaxation_time_1e18_per_ohm_m_s": {"300 K": [0.18, 1.7, 12, 76], "600 K": [0.16, 1.5, 12, 71], "900 K": [0.34, 1.3, 10, 67]}, "conductivity_over_relaxation_time_by_axis_1e18_per_ohm_m_s": {"a": {"300 K": [0.1, 0.98, 7.2, 46], "600 K": [0.09, 0.86, 6.9, 42], "900 K": [0.19, 0.74, 6.2, 38]}, "b": {"300 K": [0.36, 3.4, 24, 160], "600 K": [0.31, 2.9, 23, 150], "900 K": [0.68, 2.5, 20, 140]}, "c": {"300 K": [0.087, 0.8, 5.4, 26], "600 K": [0.072, 0.68, 5.0, 24], "900 K": [0.14, 0.55, 4.3, 23]}}, "undoped_seebeck_coefficient_microvolt_per_K": {"300 K": 110, "600 K": 41, "900 K": 20}, "undoped_seebeck_coefficient_with_scattering_by_density_of_states_microvolt_per_K": {"300 K": 520, "600 K": 322, "900 K": 227}, "undoped_seebeck_coefficient_by_axis_microvolt_per_K": {"a": {"300 K": 415, "600 K": 134, "900 K": 58}, "b": {"300 K": 23, "600 K": 1, "900 K": -3}, "c": {"300 K": 202, "600 K": 125, "900 K": 83}}, "undoped_conductivity_over_relaxation_time_1e18_per_ohm_m_s": {"300 K": 3.7e-05, "600 K": 0.025, "900 K": 0.3}, "undoped_conductivity_over_relaxation_time_by_axis_1e18_per_ohm_m_s": {"a": {"300 K": 1.7e-05, "600 K": 0.013, "900 K": 0.17}, "b": {"300 K": 7.7e-05, "600 K": 0.052, "900 K": 0.62}, "c": {"300 K": 1.6e-05, "600 K": 0.011, "900 K": 0.12}}, "undoped_carriers_of_each_sign_per_cm3": {"300 K": 110000000000000.0, "600 K": 9.3e+16, "900 K": 1.4e+18}, "fermi_level_below_the_valence_band_top_eV": {"300 K": [-0.03, 0.05, 0.22, 0.48], "600 K": [-0.13, 0.0, 0.19, 0.47], "900 K": [-0.21, -0.07, 0.14, 0.45]}, "conductivity_mass_in_electron_masses": {"300 K": [0.15, 0.16, 0.23, 0.37], "600 K": [0.18, 0.19, 0.24, 0.39], "900 K": [0.22, 0.23, 0.27, 0.42]}, "seebeck_mass_in_electron_masses": {"300 K": [0.27, 0.28, 0.38, 1.7], "600 K": [0.32, 0.33, 0.47, 1.3], "900 K": [0.43, 0.44, 0.59, 1.2]}, "highest_power_factor_over_relaxation_time_1e10_W_per_m_K2_s": {"300 K": 20, "600 K": 45, "900 K": 69}, "doping_at_that_power_factor_per_cm3": {"300 K": 8e+20, "600 K": 8e+20, "900 K": 8e+20}, "seebeck_coefficient_at_that_power_factor_microvolt_per_K": {"300 K": 56, "600 K": 87, "900 K": 111}, "with_a_coefficient_of_at_least_100_microvolt_per_K": {"highest_power_factor_over_relaxation_time_1e10_W_per_m_K2_s": {"300 K": 3.9, "600 K": 37}, "doping_at_that_power_factor_per_cm3": {"300 K": 1e+19, "600 K": 4e+20}, "seebeck_coefficient_at_that_power_factor_microvolt_per_K": {"300 K": 128, "600 K": 100}}, "gap_of_these_bands_eV": 0.56}, "ground_state": {"method": "r²SCAN+rVV10", "program": "dft", "energy_above_hull_meV_per_atom": 54, "magnetic_order": "none"}, "notes_on_the_results": {"notes": ["The undoped crystal's own electrons and holes change the coefficient by 10 μV/K or more up to 10¹⁹ per cm³ at 900 K, and the second set's often at heavier doping and lower temperature too. Those values hang on the gap, and on giving electrons and holes the same relaxation time. r²SCAN usually makes a gap too narrow. HSE06 gives these bands a gap of 0.72 eV.", "The bands have a gap of 0.56 eV, against a gap of 0.60 eV without spin–orbit coupling.", "Within 0.3 eV of their top, the valence bands have maxima at a point near k = (0, 0.55, 0.01) (2 valleys). Here k is in the reciprocal axes of the conventional cell. Valleys with a barrier of under 15 meV between them count as one.", "The highest power factor is sought among the dopings of 10¹⁷ to 10²¹ per cm³ that give the coefficient the carriers' own sign, and leave the Fermi level within 0.5 eV of the gap. At 300 and 600 K its coefficient is under 100 μV/K in size, so the carriers' own conduction of heat would leave a poor thermoelectric.", "The remaining notes are on the crystal's structure and ground state.", "At its size, the gap in r²SCAN+rVV10 is typically 20 to 40% too narrow, by our tests, and can be under half the real one."]}, "run_times": {"this_property": ["r²SCAN single point, 2 runs (6 atoms): 7 s (64 k-points) and 9 s (243 k-points) on 4 vCPUs (AMD EPYC).", "r²SCAN single point with band energies, 5 runs (6 atoms, 64 k-points): from 6 s (bands at 22 k-points) to 10 s (bands at 80 k-points) on 4 vCPUs (AMD EPYC), summing to 37 s.", "r²SCAN+SOC single point with band energies, 4 runs (6 atoms, 64 k-points): from 10 s (bands at 50 k-points) to 35 s (bands at 156 k-points) on 16 vCPUs (Intel Xeon), summing to 1.8 min.", "BoltzTraP2, band interpolation and Boltzmann transport (6 atoms, 6 bands, 646 irreducible k-points): 19 s on 4 vCPUs (AMD EPYC).", "BoltzTraP2, band interpolation and search for valleys (6 atoms, 6 bands, 646 irreducible k-points): 16 s on 4 vCPUs (AMD EPYC).", "Together these used 34 vCPU-minutes."]}}